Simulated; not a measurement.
{"formula": "Pd2Au3Ga2", "space_group": "C2/m", "property": "Mössbauer parameters", "of": {"nucleus": "197Au"}, "method": {"name": "r²SCAN", "program": "dft", "known_error": "Those of linear gold(I) were 11 to 38% too small, and those of square-planar gold(III) up to 1.9 mm/s off, most of all where the measured one is near zero."}, "notes": ["Spin–orbit coupling is left out, which can move the gradients at and beside Au. In our tests it moved some heavy elements' by next to nothing, and Bi's in Bi₂Se₃ by over half."], "structure": {"cell": {"a": 9.387, "b": 3.842, "c": 6.242, "beta": 92.94}, "sites": [["Pd", "4i", 0.4026, 0, 0.3227], ["Au", "2a", 0, 0, 0], ["Au", "4i", 0.298, 0, 0.8489], ["Ga", "4i", 0.1272, 0, 0.4105]], "relaxed_in": "r²SCAN", "starting_structure": "a calculated one from the Alexandria database"}, "values": {"sites": {"Au1": {"isomer_shift_mm_per_s": null, "quadrupole_splitting_mm_per_s": 0.95, "Vzz_1e21_V_per_m2": 8.98, "asymmetry": 0.01, "Vzz_axis": "at 18° to its shortest bond (to Ga)"}, "Au2": {"isomer_shift_mm_per_s": null, "quadrupole_splitting_mm_per_s": 0.95, "Vzz_1e21_V_per_m2": 8.44, "asymmetry": 0.64, "Vzz_axis": "at 48° to its shortest bond (to Ga)"}}}, "ground_state": {"method": "r²SCAN", "program": "dft", "energy_above_hull_meV_per_atom": 90, "magnetic_order": "none"}, "notes_on_the_results": {"notes": ["The parameters are for atoms at rest. Velocities are for the γ ray of 77.3 keV. The splitting has the sign of eQVzz, for the ground level's tabulated quadrupole moment Q of +547 mb (Stone, IAEA, INDC(NDS)-0833, 2021). A site's number counts its element's sites in the structure's order.", "At Au1 the isomer shift comes out as +0.45 mm/s.", "At Au2 the isomer shift comes out as +0.59 mm/s.", "By Löwdin's projections in the DFT code, Au1's d orbitals hold 9.72 electrons, and dxy + dx²−y² − (dxz + dyz)/2 − dz² is +0.04, with z along the axis of Vzz; Au2's d orbitals hold 9.68 electrons, and dxy + dx²−y² − (dxz + dyz)/2 − dz² is +0.01, with z along the axis of Vzz. These counts move charge from anions to cations, so they compare only between sites with like neighbours, and to about 0.03 electron. A positive imbalance makes Vzz more positive, but uneven p orbitals, which aren't counted, often outweigh it.", "The isomer shift is against a source in Pt, from the density at the nucleus by a straight line that is fitted to the measured shifts of 12 sites. It misses those by nearly a fifth of their range, so the shift isn't given as a value."]}, "run_times": {"this_property": ["r²SCAN single point with electric field gradients (7 atoms, 3,600 k-points): 50 s on 16 vCPUs (Intel Xeon).", "r²SCAN single point with electric field gradients on a coarser k-mesh as a check (7 atoms, 1,764 k-points): 47 s on 4 vCPUs (Intel Xeon).", "r²SCAN single point (7 atoms, 810 k-points): 11 s on 16 vCPUs (AMD EPYC).", "Together these used 19 vCPU-minutes."]}}